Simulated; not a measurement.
{"series": "Wet etching of Si(OPO(OH)₂)(OSiH₃)₂–OSiH₃, with 3 further water molecules", "what_changes": "the etchant", "about": "These values are gathered from the members' own records, and the series may have further members that aren't given here. A pair of members is compared in the methods that have both. The methods disagree on it if two put it in opposite orders, each by more than any stated margin, and it's otherwise too close to tell if one is within that margin. Signs are counted likewise. A percentage is null where the mean size is within the margin. Agreement between methods doesn't show that they're right.", "quantities": [{"quantity": "the free-energy barrier at 25 °C, in kJ/mol, as the largest rise from the separate reactants, their complex or an intermediate", "methods_and_checks": ["Each cluster is a free molecule, whose name gives the bond that breaks after a dash, or as atoms 1 and 2 of its SMILES, and one step's rate isn't a film's etch rate. The functionals' values are def2-TZVPD single points by PySCF 2.15.1, in SMD water unless another continuum is named, on B3LYP-D4's structures, which a learned potential proposed, and with B3LYP-D4's vibrations. Any CCSD(T) is Psi4 1.11's DLPNO, with MP2's correction to the basis limit and ωB97M-V's solvation. The separate reactants are the cluster alone, and the etchant with its waters, each at 1 mol/L but for water, which is pure. Every method's barrier is along the path whose top is the lowest found by ωB97M-V, though it may start from a minimum beside that path, and every method's highest free energy is on that same path, which needn't be the lowest by the other methods. These calculations missed their check against measurements. ωB97M-V's barriers are 13 kJ/mol (17%) off on average for molecules in water, and order 49 of 53 clearly different pairs rightly, but its differences are about as far off as the measured ones are large. Against films' etch rates it's 27 kJ/mol (30%) off for Si, Ge and their compounds, and 44 (54%) too low for metals' oxides. It orders only 24 of 35 clear pairs of films rightly, and wrongly makes nitride faster than silica in dilute HF, and Ge slower than Si in H₂O₂.", {"for": ["OH⁻", "H₃O⁺ (hydrolysis)", "water, helped by H₃PO₄"], "about": "Water's own path also runs in such a bath, so a barrier above water's doesn't mean that this etchant slows the step."}, {"for": ["H₃O⁺ (hydrolysis)"], "about": "H₃O⁺ has to stay beside the bond, and one of its own few waters attacks, so its barrier is probably higher than in a bath. "}, {"for": ["HF with H₃O⁺"], "about": "The etchant's parts start together, and the cost of bringing them together from a dilute bath is left out."}], "members": [{"member": "water", "note": "Associative.", "ωB97M-V": 60.6, "PBE0-D3(BJ)": 69.1, "r²SCAN-D4": 68.9, "LC-ωPBE-D3(BJ)": 63.7, "ωB97M-V in C-PCM": 64.5}, {"member": "OH⁻", "note": "Associative.", "ωB97M-V": 44.3, "PBE0-D3(BJ)": 43.7, "r²SCAN-D4": 38.7, "ωB97M-V in C-PCM": 39.4}, {"member": "H₃O⁺ (hydrolysis)", "note": "Associative.", "PBE0-D3(BJ)": 68.1, "r²SCAN-D4": 62.4, "LC-ωPBE-D3(BJ)": 67.3, "ωB97M-V in C-PCM": 68.3}, {"member": "HF", "note": "Associative.", "ωB97M-V": 34.0, "PBE0-D3(BJ)": 42.6, "r²SCAN-D4": 30.5, "LC-ωPBE-D3(BJ)": 39.4, "ωB97M-V in C-PCM": 42.5}, {"member": "F⁻", "note": "Associative.", "ωB97M-V": 24.1, "PBE0-D3(BJ)": 29.6, "r²SCAN-D4": 19.2, "LC-ωPBE-D3(BJ)": 26.7, "ωB97M-V in C-PCM": 18.5}, {"member": "HF₂⁻", "note": "Associative.", "ωB97M-V": 27.1, "PBE0-D3(BJ)": 35.3, "r²SCAN-D4": 26.5, "LC-ωPBE-D3(BJ)": 32.2, "ωB97M-V in C-PCM": 30.2}, {"member": "HF with H₃O⁺", "note": "Associative. Its zero leaves out the coming together of HF and H₃O⁺ from a dilute bath, whose free energy is +21 kJ/mol by ωB97M-V at 1 mol/L, from three waters round each.", "ωB97M-V": 45.6, "PBE0-D3(BJ)": 47.3, "r²SCAN-D4": 40.8, "LC-ωPBE-D3(BJ)": 49.3, "ωB97M-V in C-PCM": 51.6}, {"member": "H₃PO₄", "note": "Associative.", "ωB97M-V": 44.9, "PBE0-D3(BJ)": 49.1, "r²SCAN-D4": 50.6, "LC-ωPBE-D3(BJ)": 46.1, "ωB97M-V in C-PCM": 46.6}, {"member": "water, helped by H₃PO₄", "note": "Associative.", "ωB97M-V": 43.9, "PBE0-D3(BJ)": 55.2, "r²SCAN-D4": 49.6, "LC-ωPBE-D3(BJ)": 46.6, "ωB97M-V in C-PCM": 39.9}]}, {"quantity": "the path's highest free energy above the separate reactants at 25 °C, in kJ/mol", "methods_and_checks": ["Each cluster is a free molecule, whose name gives the bond that breaks after a dash, or as atoms 1 and 2 of its SMILES, and one step's rate isn't a film's etch rate. The functionals' values are def2-TZVPD single points by PySCF 2.15.1, in SMD water unless another continuum is named, on B3LYP-D4's structures, which a learned potential proposed, and with B3LYP-D4's vibrations. Any CCSD(T) is Psi4 1.11's DLPNO, with MP2's correction to the basis limit and ωB97M-V's solvation. The separate reactants are the cluster alone, and the etchant with its waters, each at 1 mol/L but for water, which is pure. Every method's barrier is along the path whose top is the lowest found by ωB97M-V, though it may start from a minimum beside that path, and every method's highest free energy is on that same path, which needn't be the lowest by the other methods. These calculations missed their check against measurements. ωB97M-V's barriers are 13 kJ/mol (17%) off on average for molecules in water, and order 49 of 53 clearly different pairs rightly, but its differences are about as far off as the measured ones are large. Against films' etch rates it's 27 kJ/mol (30%) off for Si, Ge and their compounds, and 44 (54%) too low for metals' oxides. It orders only 24 of 35 clear pairs of films rightly, and wrongly makes nitride faster than silica in dilute HF, and Ge slower than Si in H₂O₂.", {"for": ["OH⁻", "H₃O⁺ (hydrolysis)", "water, helped by H₃PO₄"], "about": "Water's own path also runs in such a bath, so a barrier above water's doesn't mean that this etchant slows the step."}, {"for": ["H₃O⁺ (hydrolysis)"], "about": "H₃O⁺ has to stay beside the bond, and one of its own few waters attacks, so its barrier is probably higher than in a bath. "}, {"for": ["HF with H₃O⁺"], "about": "The etchant's parts start together, and the cost of bringing them together from a dilute bath is left out."}], "members": [{"member": "water", "ωB97M-V": 42.7, "r²SCAN-D4": 38.3, "LC-ωPBE-D3(BJ)": 43.0, "ωB97M-V in C-PCM": 45.0}, {"member": "OH⁻", "ωB97M-V": -36.6, "PBE0-D3(BJ)": -37.2, "r²SCAN-D4": -45.6, "LC-ωPBE-D3(BJ)": -33.1, "ωB97M-V in C-PCM": -43.0}, {"member": "H₃O⁺ (hydrolysis)", "PBE0-D3(BJ)": 63.5, "r²SCAN-D4": 61.2, "LC-ωPBE-D3(BJ)": 67.3, "ωB97M-V in C-PCM": 68.3}, {"member": "HF", "ωB97M-V": 31.4, "PBE0-D3(BJ)": 31.3, "r²SCAN-D4": 19.9, "LC-ωPBE-D3(BJ)": 34.6, "ωB97M-V in C-PCM": 36.7}, {"member": "F⁻", "ωB97M-V": 1.1, "PBE0-D3(BJ)": 3.1, "r²SCAN-D4": -9.1, "LC-ωPBE-D3(BJ)": 10.2, "ωB97M-V in C-PCM": -10.4}, {"member": "HF₂⁻", "ωB97M-V": 21.1, "PBE0-D3(BJ)": 19.0, "r²SCAN-D4": 4.4, "LC-ωPBE-D3(BJ)": 28.1, "ωB97M-V in C-PCM": 16.8}, {"member": "HF with H₃O⁺", "ωB97M-V": 45.6, "PBE0-D3(BJ)": 46.8, "r²SCAN-D4": 40.8, "LC-ωPBE-D3(BJ)": 49.3, "ωB97M-V in C-PCM": 51.6}, {"member": "H₃PO₄", "ωB97M-V": 36.6, "PBE0-D3(BJ)": 30.6, "r²SCAN-D4": 29.4, "LC-ωPBE-D3(BJ)": 32.7, "ωB97M-V in C-PCM": 32.1}, {"member": "water, helped by H₃PO₄", "ωB97M-V": 42.6, "PBE0-D3(BJ)": 38.2, "r²SCAN-D4": 32.6, "LC-ωPBE-D3(BJ)": 36.9, "ωB97M-V in C-PCM": 39.9}]}, {"quantity": "the free energy of the whole reaction with the neutral reagent, between separate molecules with no explicit water at 25 °C, in kJ/mol", "methods_and_checks": ["Each cluster is a free molecule, whose name gives the bond that breaks after a dash, or as atoms 1 and 2 of its SMILES, and one step's rate isn't a film's etch rate. The functionals' values are def2-TZVPD single points by PySCF 2.15.1, in SMD water unless another continuum is named, on B3LYP-D4's structures, which a learned potential proposed, and with B3LYP-D4's vibrations. Any CCSD(T) is Psi4 1.11's DLPNO, with MP2's correction to the basis limit and ωB97M-V's solvation. The separate reactants are the cluster alone, and the etchant with its waters, each at 1 mol/L but for water, which is pure.", "Against eight measured equilibria, ωB97M-V's net reactions are 28 kJ/mol (109%) too favourable for the four in which HF replaces a borate's OH, and 6 (47%) off on average for the rest.", {"for": ["HF"], "about": "Against the NBS tables (Wagman et al., J. Phys. Chem. Ref. Data 11, Suppl. 2, 1982), ωB97M-V in SMD hydrates a lone HF 14 kJ/mol (43%) too weakly, and a water 4 kJ/mol (16%) too strongly, which by itself makes the side with HF too high."}], "members": [{"member": "water", "ωB97M-V": 1.2, "PBE0-D3(BJ)": 1.9, "r²SCAN-D4": 0.5, "LC-ωPBE-D3(BJ)": 4.0, "CCSD(T)": 3.5, "ωB97M-V in C-PCM": 1.4}, {"member": "HF", "ωB97M-V": -23.6, "PBE0-D3(BJ)": -21.7, "r²SCAN-D4": -27.0, "LC-ωPBE-D3(BJ)": -19.0, "CCSD(T)": -23.1, "ωB97M-V in C-PCM": -20.6}, {"member": "H₃PO₄", "ωB97M-V": -2.9, "PBE0-D3(BJ)": -6.3, "r²SCAN-D4": -6.6, "LC-ωPBE-D3(BJ)": -4.1, "CCSD(T)": -1.1, "ωB97M-V in C-PCM": -11.6}], "agreement": {"margin": 4.0, "all methods": {"on_each_member's_sign": {"agree": 1, "disagree": 0, "too_close_to_tell": 2}, "on_each_pair's_order": {"agree": 3, "disagree": 0}}, "PBE0-D3(BJ) against ωB97M-V": {"on_each_member's_sign": {"agree": 1, "disagree": 0, "too_close_to_tell": 2}, "on_each_pair's_order": {"agree": 3, "disagree": 0}, "mean_difference": -0.267, "mean_absolute_difference_as_percent_of_the_mean_size": 21.7, "mean_absolute_difference_in_changes_between_members_as_percent_of_their_mean_size": 21.4}, "r²SCAN-D4 against ωB97M-V": {"on_each_member's_sign": {"agree": 1, "disagree": 0, "too_close_to_tell": 2}, "on_each_pair's_order": {"agree": 3, "disagree": 0}, "mean_difference": -2.6, "mean_absolute_difference_as_percent_of_the_mean_size": 28.2, "mean_absolute_difference_in_changes_between_members_as_percent_of_their_mean_size": 12.1}, "LC-ωPBE-D3(BJ) against ωB97M-V": {"on_each_member's_sign": {"agree": 1, "disagree": 0, "too_close_to_tell": 2}, "on_each_pair's_order": {"agree": 3, "disagree": 0}, "mean_difference": 2.07, "mean_absolute_difference_as_percent_of_the_mean_size": 31.0, "mean_absolute_difference_in_changes_between_members_as_percent_of_their_mean_size": 23.4}, "CCSD(T) against ωB97M-V": {"on_each_member's_sign": {"agree": 1, "disagree": 0, "too_close_to_tell": 2}, "on_each_pair's_order": {"agree": 3, "disagree": 0}, "mean_difference": 1.53, "mean_absolute_difference_as_percent_of_the_mean_size": 16.6, "mean_absolute_difference_in_changes_between_members_as_percent_of_their_mean_size": 7.3}, "ωB97M-V in C-PCM against ωB97M-V": {"on_each_member's_sign": {"agree": 1, "disagree": 0, "too_close_to_tell": 2}, "on_each_pair's_order": {"agree": 3, "disagree": 0}, "mean_difference": -1.83, "mean_absolute_difference_as_percent_of_the_mean_size": 43.0, "mean_absolute_difference_in_changes_between_members_as_percent_of_their_mean_size": 47.2}}}]}